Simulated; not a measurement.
{"formula": "Zn2CoWO6", "space_group": "R3", "property": "Bader charges", "method": {"name": "r²SCAN+U (U = 2.3 eV on Co and 3 eV on W), with Bader's analysis of the density", "program": "our DFT code", "known_error": "In our tests on over 100 crystals, our DFT code's and VASP's mean charges of an element differed by 0.01 e in the median, and by about 0.3 e at most, in perchlorates, where our DFT code's match a calculation with all the electrons."}, "notes": ["Sites are numbered by element in the order of the structure's list, and are given only where an element's atoms differ by 0.05 e or more.", "A Bader charge is not an oxidation state: in a salt it's usually smaller, and in an alloy it also counts how the atoms share the space.", "Our own script averages the atoms' charges, and gives any maximum of the density on a bond between two like atoms of a non-metal or metalloid to those atoms.", "The values leave out spin–orbit coupling.", "The remaining notes are on the crystal's structure and ground state.", "In our tests on oxides, the gap in r²SCAN with a U missed measured ones by 0.5 eV on average, and was about as often too wide as too narrow.", "r²SCAN+U can choose the wrong magnetic order, or give one to a crystal that really has none."], "structure": {"cell": {"a": 5.184, "c": 13.841}, "sites": [["Zn", "3a", 0, 0, 0], ["Zn", "3a", 0, 0, 0.4615], ["Co", "3a", 0, 0, 0.7103], ["W", "3a", 0, 0, 0.2124], ["O", "9b", 0.0147, 0.645, 0.9471], ["O", "9b", 0.0494, 0.3676, 0.7831]], "relaxed_in": "r²SCAN+U (U = 2.3 eV on Co and 3 eV on W)", "starting_structure": "a calculated one from the Materials Project"}, "values": {"mean_charges_e": {"Zn": 1.37, "Co": 1.46, "W": 3.2, "O": -1.23}, "charges_of_unlike_sites_e": {"Zn1": 1.4, "Zn2": 1.33, "O1": -1.2, "O2": -1.27}, "mean_basin_volumes_Å3": {"Zn": 9.4, "Co": 9.1, "W": 8.6, "O": 11.8}}, "ground_state": {"method": "r²SCAN+U", "program": "our DFT code", "energy_above_hull_meV_per_atom": 57, "magnetic_order": "antiferromagnetic"}, "notes_on_the_results": {"notes": ["The remaining notes are on the crystal's structure and ground state.", "The crystal's relaxation began in space group P1 with 10 atoms in the primitive cell, and ended within 0.03 Å of the higher symmetry of space group R3."]}, "run_times": {"this_property": ["Our DFT code, r²SCAN+U single point with Bader charges (20 atoms, 196 k-points, spin-polarised): 1.7 min on 16 vCPUs (Intel Xeon)."]}}